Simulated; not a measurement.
{"formula": "Sr3YAg4", "space_group": "P4/mmm", "property": "Bader charges", "method": {"name": "r²SCAN, with Bader's analysis of the density", "program": "our DFT code", "known_error": "In our tests on over 100 crystals, our DFT code's and VASP's mean charges of an element differed by 0.01 e in the median, and by about 0.3 e at most, in perchlorates, where our DFT code's match a calculation with all the electrons."}, "notes": ["Sites are numbered by element in the order of the structure's list, and are given only where an element's atoms differ by 0.05 e or more.", "A Bader charge is not an oxidation state: in a salt it's usually smaller, and in an alloy it also counts how the atoms share the space.", "Our own script averages the atoms' charges, and gives any maximum of the density on a bond between two like atoms of a non-metal or metalloid to those atoms.", "Electrons between the atoms, as in an electride, count as an atom's unless the density has a maximum there."], "structure": {"cell": {"a": 3.809, "c": 15.452}, "sites": [["Sr", "1a", 0, 0, 0], ["Sr", "2g", 0, 0, 0.2576], ["Y", "1b", 0, 0, 0.5], ["Ag", "2h", 0.5, 0.5, 0.1275], ["Ag", "2h", 0.5, 0.5, 0.3999]], "relaxed_in": "r²SCAN", "starting_structure": "a calculated one from the Alexandria database"}, "values": {"mean_charges_e": {"Sr": 1.28, "Y": 1.6, "Ag": -1.36}, "charges_of_unlike_sites_e": {"Ag1": -1.29, "Ag2": -1.43}, "mean_basin_volumes_Å3": {"Sr": 21.4, "Y": 17.6, "Ag": 35.6}}, "ground_state": {"method": "r²SCAN", "program": "our DFT code", "energy_above_hull_meV_per_atom": 56, "magnetic_order": "none"}, "run_times": {"this_property": ["Our DFT code, r²SCAN single point with Bader charges (8 atoms, 392 k-points): 21 s on 4 vCPUs (AMD EPYC)."]}}